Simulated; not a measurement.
{"formula": "Nb4MoRu3", "space_group": "Pmmm", "property": "orbital make-up of the electronic states", "method": {"name": "r²SCAN, with Löwdin's projections of the states", "program": "our DFT code", "known_error": "In our tests on 61 crystals, our DFT code and VASP agreed within 0.05 eV on a centre and 1 point on a share nine times in ten, but another choice of orbitals often changes a share by 10 to 60% of itself, and typically moves a centre by 0.1 eV, or by 0.3 for an early metal's d and 0.7 for a metal's p."}, "notes": ["Our DFT code projects the states on free atoms' orbitals, made orthogonal by Löwdin's method, and our own script averages over energy, so counts and shares are approximate.", "A shell's centre is the mean energy of the middle 80% of its filled states, over all its element's atoms, and its marks are the means around their 10% and 90% points. Its count includes its share of the bonds, so a formally empty shell has one too.", "Energies are from the Fermi level, and states are counted down to −12 eV, or −17 for Nb 4d and Mo 4d. A shell may have gaps between its marks, so its centre is a mean and needn't be a level. Weight in a distant band can pull a mark far out, and the centre too.", "Densities of states are of both spins, and are converged to about 5%, except beside narrow peaks and in dips. Those at the Fermi level are averaged over about 0.1 eV, so beside a steep edge they take in its tail.", "The rest of the states lies in shells that aren't named, such as most elements' outer s, or in no orbital, as between the atoms. Most metals' empty p shells aren't projected on, so their neighbours' counts and shares take in part of that weight."], "caution": "The crystal's structure or ground state is in some doubt; see the notes after the results.", "structure": {"cell": {"a": 3.209, "b": 4.469, "c": 8.919}, "sites": [["Nb", "1a", 0, 0, 0], ["Nb", "1c", 0, 0, 0.5], ["Nb", "2r", 0, 0.5, 0.246], ["Mo", "1f", 0.5, 0.5, 0], ["Ru", "1h", 0.5, 0.5, 0.5], ["Ru", "2s", 0.5, 0, 0.2574]], "relaxed_in": "r²SCAN", "starting_structure": "a calculated one from the Alexandria database"}, "values": {"filled_shells": {"Nb 4d": {"electrons_per_atom": 4.0, "centre_eV": -3.29, "lower_mark_eV": -5.1, "upper_mark_eV": -1.0}, "Mo 4d": {"electrons_per_atom": 5.3, "centre_eV": -2.71, "lower_mark_eV": -4.7, "upper_mark_eV": -1.1}, "Ru 4d": {"electrons_per_atom": 7.2, "centre_eV": -3.46, "lower_mark_eV": -5.1, "upper_mark_eV": -1.6}}, "states_at_the_fermi_level_per_eV_per_atom": 0.88, "mean_states_per_eV_per_atom_in_ranges_from_the_fermi_level": {"−1.5 to 0 eV": 0.48, "−0.3 to 0 eV": 0.56, "0 to 0.3 eV": 1.24, "0 to 1.5 eV": 1.39}, "shares_at_the_fermi_level_percent": {"Nb 4d": 55, "Ru 4d": 34, "Mo 4d": 4, "the rest": 7}, "states_at_the_fermi_level_per_eV_per_atom_of_its_element": {"Nb 4d": 0.98, "Mo 4d": 0.26, "Ru 4d": 0.81}}, "ground_state": {"method": "r²SCAN", "program": "our DFT code", "energy_above_hull_meV_per_atom": 37, "magnetic_order": "ferromagnetic", "kind_of_order_is_decided_in_this_method": false}, "notes_on_the_results": {"notes": ["Within 1.5 eV of the Fermi level the density of states, per eV and atom and averaged over about 0.1 eV, is highest (1.60) at +0.45 eV. Within 1.5 eV of the Fermi level it is lowest (0.33) at −0.80 eV.", "The remaining notes are on the crystal's structure and ground state.", "The magnetic order is undecided, since the lowest states are too close to rank with confidence. DFT often gives a metal weak moments that the real one lacks, so this one's may not be real."]}, "run_times": {"this_property": ["Our DFT code, r²SCAN single point with density of states, 2 runs (8 atoms, 2,400-point k-mesh for the density of states, spin-polarised): 48 s (352 k-points) and 1.7 min (1,224 k-points) on 16 vCPUs (AMD EPYC)."]}}